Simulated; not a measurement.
{"material": "amorphous Lu₂O₃ on Ga₂AsSb", "family": "amorphous insulators on silicon, germanium and other cubic channels", "design": {"channel": "Ga2AsSb", "host": "Lu", "guest": null, "share": 0.5, "nitrogen": 0}, "what": "one periodic stack of amorphous Lu₂O₃ and Ga₂AsSb(001), with two interfaces", "formula": "Ga48Lu56As20O96Sb20", "method": "A stack is periodic, with two abrupt interfaces on Ga₂AsSb(001), and has no native oxide, interlayer, hydrogen or fixed charge. Both of the channel's faces end in Ga. The insulator has just enough extra anions to take the electrons of the faces' cut bonds. The channel is an unstrained, ordered cell of eight atoms, and not a random alloy. The insulator was melted and quenched between the faces by the learned potential PET-MAD, with every mass set to 25 u, under restraints that keep the channel whole, its back bonds free of anions, the anions apart and the film unpolarised. Then r²SCAN relaxed it for up to about eight steps at one k-point, with the channel's inner planes held, and lined up the two sides by the potentials at their atoms. The insulator's edges are medians over 6 cells of the glass alone, which PET-MAD quenched and r²SCAN relaxed. They are from PBE0 with 1/ε∞ of exact exchange, in one snapshot of PET-MAD's zero-point and 300 K vibrations. The channel's edges are HSE06's at r²SCAN's lattice, with the valence edge raised as spin–orbit coupling raises r²SCAN's. The code is our DFT code, but for the channel's lattice and spin–orbit shift and the glass's ε∞, which are VASP's.", "check_against_measurements": {"summary": "This method failed its check, against internal photoemission from one group on 12 channels and photoemission from seven groups on silicon. Between channels, a change in the insulator's conduction edge over the channel's valence edge was 0.68 eV off (root mean square), where 0.5 was allowed and predicting no change gives 0.70. A change of insulator was 0.69 eV off for electrons, against 0.64, and 0.87 for holes, against 0.92. Without silica, both were about twice as far off as predicting no change. Against internal photoemission, the conduction edges of insulators other than silica lay 0.5 eV too low on silicon, on average, and 0.5 eV too high on germanium. Barriers for holes were 0.7 eV too high on average, and Al₂O₃'s and HfO₂'s on silicon 0.9 to 2.3 eV too high. Nine of the alloy channels weren't compared, SiGe among them. The channel's gap, which the barrier for electrons subtracts, is unchecked, as are the density, the permittivity and the bonds.", "properties": {}}, "caveats": ["The potential feels no long-range field, and it sets where the ions near the interface end up, and so the interface's dipole. Melting eight pairs again in r²SCAN moved their mean barriers by up to 0.7 eV, and the standard errors leave that out.", "A stack has a gap if r²SCAN gives it over 0.3 eV at its one k-point. The others are averaged in, and the mean is unsound if they are the majority.", "By our own rule, a cell is partly crystallised if its cations' strongest Bragg peak is over half a perfect crystal's. Glassy ones have 0.15 to 0.4 of it, and some lie between.", "The hybrid's gaps of these glasses can miss those of real films by about 2 eV either way. Silica's is 9.9 eV against a measured 8.9 (Afanas'ev and Stesmans, 2000)."], "this_stack": {"electron_barrier_ev": 1.594, "hole_barrier_ev": 3.495, "r2scan_gap_at_one_k_point_ev": 1.355}, "mean_of_all_stacks": {"electron_barrier_ev": 2.14, "hole_barrier_ev": 2.95, "percent_with_a_gap": 90.0}, "partly_crystallised": false, "strongest_bragg_peak_of_the_cations": 0.328, "mean_atom_of_the_channel_faces": {"bonds_to_insulator_anions": 2.062, "bonds_to_insulator_cations": 0.0, "bonds_along_the_face": 0.0, "share_with_under_four_bonds": 0.0}, "largest_force_left_ev_angstrom": 0.061, "quench_ps": 15.0, "structure_from_learned_potential": {"lattice_angstrom": [[11.814, 0.0, 0.0], [0.0, 11.814, 0.0], [0.0, 0.0, 31.775]], "sites_fractional": [["Ga", 0.0439, 0.0104, 0.4605], ["Ga", 0.2218, 0.2491, 0.47], ["Ga", 0.0404, 0.5293, 0.4665], ["Ga", 0.2512, 0.7404, 0.4533], ["Ga", 0.5204, 0.0191, 0.4598], ["Ga", 0.726, 0.2252, 0.4645], ["Ga", 0.5144, 0.4983, 0.4614], ["Ga", 0.7141, 0.7132, 0.4813], ["As", 0.1222, 0.3785, 0.42], ["Sb", 0.3701, 0.1394, 0.4208], ["As", 0.1386, 0.878, 0.4129], ["Sb", 0.3822, 0.6119, 0.4118], ["As", 0.6306, 0.3693, 0.4178], ["Sb", 0.8797, 0.1178, 0.4204], ["As", 0.6258, 0.8681, 0.4207], ["Sb", 0.8702, 0.6312, 0.4261], ["Ga", 0.006, 0.2495, 0.373], ["Ga", 0.2492, 0.0092, 0.3702], ["Ga", 0.0054, 0.75, 0.3733], ["Ga", 0.2358, 0.4943, 0.3703], ["Ga", 0.5086, 0.2515, 0.3715], ["Ga", 0.7381, 0.9947, 0.3737], ["Ga", 0.514, 0.7545, 0.3715], ["Ga", 0.7463, 0.5042, 0.3736], ["As", 0.125, 0.125, 0.3253], ["Sb", 0.375, 0.375, 0.3253], ["As", 0.125, 0.625, 0.3253], ["Sb", 0.375, 0.875, 0.3253], ["As", 0.625, 0.125, 0.3253], ["Sb", 0.875, 0.375, 0.3253], ["As", 0.625, 0.625, 0.3253], ["Sb", 0.875, 0.875, 0.3253], ["Ga", 0.0087, 0.0, 0.2788], ["Ga", 0.2413, 0.25, 0.2788], ["Ga", 0.0087, 0.5, 0.2788], ["Ga", 0.2413, 0.75, 0.2788], ["Ga", 0.5087, 0.0, 0.2788], ["Ga", 0.7413, 0.25, 0.2788], ["Ga", 0.5087, 0.5, 0.2788], ["Ga", 0.7413, 0.75, 0.2788], ["As", 0.125, 0.375, 0.2324], ["Sb", 0.375, 0.125, 0.2324], ["As", 0.125, 0.875, 0.2324], ["Sb", 0.375, 0.625, 0.2324], ["As", 0.625, 0.375, 0.2324], ["Sb", 0.875, 0.125, 0.2324], ["As", 0.625, 0.875, 0.2324], ["Sb", 0.875, 0.625, 0.2324], ["Ga", 0.0087, 0.25, 0.1859], ["Ga", 0.2413, 0.0, 0.1859], ["Ga", 0.0087, 0.75, 0.1859], ["Ga", 0.2413, 0.5, 0.1859], ["Ga", 0.5087, 0.25, 0.1859], ["Ga", 0.7413, 0.0, 0.1859], ["Ga", 0.5087, 0.75, 0.1859], ["Ga", 0.7413, 0.5, 0.1859], ["As", 0.125, 0.125, 0.1394], ["Sb", 0.375, 0.375, 0.1394], ["As", 0.125, 0.625, 0.1394], ["Sb", 0.375, 0.875, 0.1394], ["As", 0.625, 0.125, 0.1394], ["Sb", 0.875, 0.375, 0.1394], ["As", 0.625, 0.625, 0.1394], ["Sb", 0.875, 0.875, 0.1394], ["Ga", 0.0046, 0.0102, 0.0919], ["Ga", 0.2383, 0.2471, 0.0919], ["Ga", 0.0067, 0.5028, 0.0929], ["Ga", 0.2392, 0.7508, 0.0914], ["Ga", 0.5084, 0.0028, 0.0928], ["Ga", 0.7394, 0.2479, 0.092], ["Ga", 0.5065, 0.507, 0.0909], ["Ga", 0.7382, 0.749, 0.0924], ["As", 0.1091, 0.3657, 0.0476], ["Sb", 0.3798, 0.1279, 0.0448], ["As", 0.126, 0.8887, 0.047], ["Sb", 0.3714, 0.6304, 0.0406], ["As", 0.6301, 0.3806, 0.0461], ["Sb", 0.8678, 0.1286, 0.0406], ["As", 0.6187, 0.8746, 0.0461], ["Sb", 0.8804, 0.6343, 0.0456], ["Ga", 0.9706, 0.285, 0.9911], ["Ga", 0.2634, 0.9872, 0.9986], ["Ga", 0.9844, 0.797, 0.0023], ["Ga", 0.247, 0.4673, 0.0062], ["Ga", 0.4889, 0.2842, 0.0015], ["Ga", 0.7563, 0.9656, 0.9984], ["Ga", 0.4803, 0.7903, 0.995], ["Ga", 0.7694, 0.4859, 0.0012], ["O", 0.244, 0.7166, 0.9054], ["O", 0.4738, 0.4488, 0.5152], ["O", 0.9463, 0.4105, 0.8464], ["O", 0.4246, 0.2709, 0.862], ["O", 0.1545, 0.7659, 0.7494], ["O", 0.9548, 0.9907, 0.8958], ["O", 0.4066, 0.9301, 0.6187], ["O", 0.1359, 0.547, 0.8636], ["O", 0.9264, 0.6177, 0.9004], ["O", 0.8097, 0.0567, 0.5552], ["Lu", 0.4102, 0.0838, 0.8442], ["Lu", 0.8324, 0.127, 0.9169], ["O", 0.0787, 0.296, 0.7748], ["Lu", 0.1107, 0.1176, 0.9008], ["Lu", 0.4673, 0.1244, 0.7423], ["Lu", 0.2898, 0.8853, 0.9105], ["O", 0.7028, 0.5353, 0.9524], ["O", 0.7899, 0.6121, 0.6241], ["Lu", 0.6124, 0.2204, 0.6339], ["Lu", 0.5358, 0.6439, 0.7257], ["Lu", 0.1582, 0.1187, 0.7838], ["O", 0.7059, 0.0171, 0.9461], ["O", 0.2817, 0.1311, 0.5787], ["O", 0.3851, 0.7354, 0.7378], ["O", 0.6254, 0.1855, 0.7039], ["O", 0.4245, 0.996, 0.6968], ["O", 0.0502, 0.5584, 0.7694], ["O", 0.5902, 0.7313, 0.6632], ["Lu", 0.2009, 0.5749, 0.6326], ["O", 0.224, 0.5048, 0.7001], ["O", 0.0387, 0.2298, 0.5814], ["Lu", 0.3408, 0.3626, 0.6761], ["Lu", 0.128, 0.3826, 0.5648], ["O", 0.951, 0.8348, 0.6744], ["Lu", 0.9289, 0.0067, 0.83], ["Lu", 0.5933, 0.2739, 0.8898], ["O", 0.1681, 0.7332, 0.664], ["O", 0.2153, 0.9924, 0.8564], ["O", 0.4996, 0.6642, 0.8555], ["Lu", 0.6221, 0.536, 0.6459], ["O", 0.9696, 0.7967, 0.8362], ["O", 0.3179, 0.7733, 0.506], ["O", 0.6416, 0.1029, 0.4837], ["O", 0.7061, 0.5835, 0.709], ["O", 0.7014, 0.3785, 0.6657], ["O", 0.8911, 0.412, 0.9729], ["Lu", 0.6031, 0.3648, 0.7293], ["Lu", 0.6199, 0.5669, 0.8217], ["O", 0.2904, 0.7294, 0.8154], ["O", 0.9213, 0.0792, 0.6835], ["Lu", 0.318, 0.601, 0.8631], ["O", 0.41, 0.5002, 0.908], ["O", 0.3687, 0.8859, 0.9738], ["Lu", 0.3861, 0.2925, 0.5701], ["O", 0.8416, 0.1372, 0.7615], ["Lu", 0.5541, 0.9148, 0.6566], ["O", 0.4382, 0.9091, 0.8708], ["O", 0.6066, 0.7311, 0.783], ["O", 0.28, 0.4083, 0.6071], ["O", 0.2664, 0.6379, 0.5741], ["Lu", 0.4334, 0.6284, 0.5402], ["Lu", 0.9778, 0.5995, 0.8356], ["O", 0.5312, 0.4897, 0.7736], ["O", 0.8007, 0.3672, 0.7525], ["O", 0.8636, 0.7446, 0.7425], ["Lu", 0.4548, 0.8161, 0.8082], ["O", 0.4257, 0.3018, 0.7303], ["O", 0.0275, 0.9336, 0.5106], ["O", 0.1935, 0.8992, 0.5712], ["O", 0.1869, 0.2588, 0.6838], ["O", 0.0345, 0.9777, 0.7752], ["O", 0.9561, 0.5393, 0.6945], ["O", 0.6227, 0.0411, 0.6124], ["O", 0.0455, 0.4997, 0.6112], ["Lu", 0.1544, 0.8573, 0.8081], ["O", 0.1966, 0.2753, 0.8872], ["Lu", 0.82, 0.451, 0.9082], ["Lu", 0.8434, 0.5443, 0.7483], ["Lu", 0.2766, 0.872, 0.713], ["O", 0.7304, 0.9282, 0.6877], ["O", 0.5705, 0.5633, 0.5826], ["Lu", 0.0868, 0.8696, 0.6296], ["O", 0.2506, 0.3159, 0.5214], ["O", 0.6467, 0.4627, 0.8744], ["O", 0.2651, 0.9607, 0.7695], ["Lu", 0.4151, 0.3403, 0.7993], ["Lu", 0.6568, 0.4349, 0.542], ["O", 0.762, 0.3029, 0.5121], ["O", 0.1316, 0.1251, 0.4873], ["Lu", 0.3756, 0.8977, 0.5549], ["O", 0.4862, 0.493, 0.6857], ["Lu", 0.1311, 0.3763, 0.8383], ["O", 0.5721, 0.3055, 0.5766], ["O", 0.9623, 0.309, 0.6785], ["O", 0.4259, 0.2322, 0.6386], ["O", 0.8143, 0.1445, 0.8472], ["Lu", 0.3285, 0.0753, 0.6406], ["O", 0.798, 0.1979, 0.6277], ["O", 0.7857, 0.948, 0.791], ["O", 0.2121, 0.0267, 0.9455], ["O", 0.048, 0.7687, 0.9507], ["O", 0.9903, 0.0043, 0.6006], ["Lu", 0.7773, 0.78, 0.8069], ["Lu", 0.8122, 0.0137, 0.6315], ["Lu", 0.6421, 0.999, 0.5426], ["O", 0.7383, 0.8315, 0.8726], ["O", 0.4733, 0.9958, 0.5153], ["Lu", 0.1542, 0.7424, 0.5384], ["Lu", 0.8126, 0.2217, 0.7037], ["Lu", 0.6042, 0.9143, 0.9047], ["O", 0.5782, 0.6303, 0.4878], ["O", 0.0409, 0.1558, 0.8347], ["Lu", 0.0554, 0.1636, 0.6518], ["O", 0.5517, 0.7654, 0.9435], ["O", 0.132, 0.656, 0.4782], ["Lu", 0.1053, 0.6127, 0.9267], ["Lu", 0.0818, 0.3965, 0.7186], ["O", 0.3308, 0.1758, 0.7912], ["O", 0.5108, 0.0017, 0.7926], ["O", 0.7733, 0.8464, 0.6064], ["O", 0.5003, 0.2647, 0.9444], ["O", 0.3553, 0.3623, 0.9922], ["Lu", 0.6758, 0.7187, 0.5752], ["Lu", 0.3342, 0.3473, 0.9243], ["O", 0.7296, 0.8388, 0.5208], ["Lu", 0.9042, 0.8131, 0.909], ["O", 0.2851, 0.4692, 0.8073], ["O", 0.5891, 0.092, 0.869], ["O", 0.5132, 0.7821, 0.5613], ["Lu", 0.9012, 0.2689, 0.8046], ["O", 0.5795, 0.2413, 0.7877], ["O", 0.8003, 0.5959, 0.8119], ["O", 0.9883, 0.1992, 0.9427], ["Lu", 0.5582, 0.5929, 0.9186], ["O", 0.1749, 0.9998, 0.6655], ["Lu", 0.8547, 0.2346, 0.5651], ["Lu", 0.0282, 0.7018, 0.7112], ["Lu", 0.6756, 0.0919, 0.8066], ["Lu", 0.8837, 0.9567, 0.7315], ["Lu", 0.9165, 0.5751, 0.5654], ["Lu", 0.7797, 0.7512, 0.6733], ["Lu", 0.875, 0.4418, 0.6454], ["Lu", 0.2469, 0.6102, 0.7621], ["O", 0.758, 0.2848, 0.9149], ["O", 0.8246, 0.4142, 0.5808], ["O", 0.192, 0.4761, 0.9524], ["O", 0.9972, 0.7443, 0.5731], ["O", 0.7707, 0.6168, 0.5298], ["O", 0.026, 0.4839, 0.5224], ["Lu", 0.8932, 0.8905, 0.5508], ["O", 0.8584, 0.8628, 0.9757], ["Lu", 0.124, 0.0667, 0.553]]}, "structure_after_r2scan": {"lattice_angstrom": [[11.814, 0.0, 0.0], [0.0, 11.814, 0.0], [0.0, 0.0, 31.775]], "sites_fractional": [["Ga", 0.044, 0.0086, 0.4606], ["Ga", 0.2236, 0.2445, 0.4712], ["Ga", 0.0426, 0.526, 0.4666], ["Ga", 0.254, 0.7396, 0.4541], ["Ga", 0.5199, 0.0154, 0.4608], ["Ga", 0.7261, 0.2184, 0.4655], ["Ga", 0.5169, 0.4984, 0.4609], ["Ga", 0.7159, 0.7076, 0.4809], ["As", 0.125, 0.3756, 0.4208], ["Sb", 0.3721, 0.1377, 0.4218], ["As", 0.1408, 0.8774, 0.4136], ["Sb", 0.3831, 0.6115, 0.4118], ["As", 0.633, 0.3664, 0.4186], ["Sb", 0.8808, 0.1161, 0.4208], ["As", 0.6266, 0.8667, 0.4212], ["Sb", 0.8725, 0.6277, 0.4268], ["Ga", 0.0058, 0.249, 0.3733], ["Ga", 0.2502, 0.0098, 0.3704], ["Ga", 0.0058, 0.7497, 0.3738], ["Ga", 0.2359, 0.4939, 0.3705], ["Ga", 0.5088, 0.2515, 0.3718], ["Ga", 0.7378, 0.9941, 0.3738], ["Ga", 0.5145, 0.7545, 0.3714], ["Ga", 0.7467, 0.5029, 0.3738], ["As", 0.125, 0.125, 0.3253], ["Sb", 0.375, 0.375, 0.3253], ["As", 0.125, 0.625, 0.3253], ["Sb", 0.375, 0.875, 0.3253], ["As", 0.625, 0.125, 0.3253], ["Sb", 0.875, 0.375, 0.3253], ["As", 0.625, 0.625, 0.3253], ["Sb", 0.875, 0.875, 0.3253], ["Ga", 0.0087, 0.0, 0.2788], ["Ga", 0.2413, 0.25, 0.2788], ["Ga", 0.0087, 0.5, 0.2788], ["Ga", 0.2413, 0.75, 0.2788], ["Ga", 0.5087, 0.0, 0.2788], ["Ga", 0.7413, 0.25, 0.2788], ["Ga", 0.5087, 0.5, 0.2788], ["Ga", 0.7413, 0.75, 0.2788], ["As", 0.125, 0.375, 0.2324], ["Sb", 0.375, 0.125, 0.2324], ["As", 0.125, 0.875, 0.2324], ["Sb", 0.375, 0.625, 0.2324], ["As", 0.625, 0.375, 0.2324], ["Sb", 0.875, 0.125, 0.2324], ["As", 0.625, 0.875, 0.2324], ["Sb", 0.875, 0.625, 0.2324], ["Ga", 0.0087, 0.25, 0.1859], ["Ga", 0.2413, 0.0, 0.1859], ["Ga", 0.0087, 0.75, 0.1859], ["Ga", 0.2413, 0.5, 0.1859], ["Ga", 0.5087, 0.25, 0.1859], ["Ga", 0.7413, 0.0, 0.1859], ["Ga", 0.5087, 0.75, 0.1859], ["Ga", 0.7413, 0.5, 0.1859], ["As", 0.125, 0.125, 0.1394], ["Sb", 0.375, 0.375, 0.1394], ["As", 0.125, 0.625, 0.1394], ["Sb", 0.375, 0.875, 0.1394], ["As", 0.625, 0.125, 0.1394], ["Sb", 0.875, 0.375, 0.1394], ["As", 0.625, 0.625, 0.1394], ["Sb", 0.875, 0.875, 0.1394], ["Ga", 0.0059, 0.0089, 0.092], ["Ga", 0.2398, 0.245, 0.0925], ["Ga", 0.0081, 0.5013, 0.0933], ["Ga", 0.2411, 0.7488, 0.0916], ["Ga", 0.5108, 0.0001, 0.0933], ["Ga", 0.7413, 0.2454, 0.0923], ["Ga", 0.5078, 0.5057, 0.0912], ["Ga", 0.741, 0.7459, 0.0926], ["As", 0.1086, 0.3611, 0.0487], ["Sb", 0.3808, 0.1239, 0.0459], ["As", 0.1282, 0.8864, 0.0477], ["Sb", 0.3724, 0.6269, 0.0406], ["As", 0.6323, 0.3784, 0.0471], ["Sb", 0.8683, 0.1245, 0.0408], ["As", 0.6206, 0.8704, 0.0469], ["Sb", 0.8835, 0.6315, 0.0455], ["Ga", 0.9727, 0.2787, 0.9914], ["Ga", 0.2668, 0.9825, 0.9996], ["Ga", 0.9884, 0.7938, 0.0028], ["Ga", 0.2489, 0.4613, 0.0082], ["Ga", 0.4904, 0.2792, 0.0039], ["Ga", 0.7587, 0.9593, 0.9993], ["Ga", 0.4833, 0.7854, 0.9961], ["Ga", 0.773, 0.4811, 0.0024], ["O", 0.2493, 0.7029, 0.9087], ["O", 0.4804, 0.4483, 0.5148], ["O", 0.9461, 0.401, 0.8481], ["O", 0.4251, 0.2603, 0.8636], ["O", 0.1559, 0.7566, 0.7503], ["O", 0.958, 0.9831, 0.8961], ["O", 0.401, 0.9123, 0.6213], ["O", 0.1371, 0.5353, 0.8659], ["O", 0.9282, 0.6105, 0.9017], ["O", 0.8075, 0.0462, 0.5566], ["Lu", 0.4067, 0.0721, 0.8458], ["Lu", 0.835, 0.1179, 0.9186], ["O", 0.0752, 0.2917, 0.7756], ["Lu", 0.1133, 0.1067, 0.9013], ["Lu", 0.4677, 0.1116, 0.7438], ["Lu", 0.2914, 0.873, 0.9125], ["O", 0.7047, 0.5282, 0.9536], ["O", 0.79, 0.6008, 0.6258], ["Lu", 0.6119, 0.2091, 0.6347], ["Lu", 0.5356, 0.6324, 0.7273], ["Lu", 0.1561, 0.1141, 0.7795], ["O", 0.7065, 0.0095, 0.9472], ["O", 0.2867, 0.1132, 0.5791], ["O", 0.3858, 0.7246, 0.7399], ["O", 0.6244, 0.1761, 0.7045], ["O", 0.4275, 0.9841, 0.6979], ["O", 0.0552, 0.5511, 0.7713], ["O", 0.5891, 0.7192, 0.6653], ["Lu", 0.2028, 0.5634, 0.6339], ["O", 0.226, 0.4936, 0.7015], ["O", 0.0409, 0.2201, 0.5823], ["Lu", 0.34, 0.3499, 0.6784], ["Lu", 0.1278, 0.3751, 0.5655], ["O", 0.9515, 0.8252, 0.6751], ["Lu", 0.9307, 0.9997, 0.8303], ["Lu", 0.5934, 0.2635, 0.8921], ["O", 0.1695, 0.7235, 0.6648], ["O", 0.2207, 0.9785, 0.8584], ["O", 0.5011, 0.6553, 0.8569], ["Lu", 0.6201, 0.5254, 0.6464], ["O", 0.9729, 0.7874, 0.8372], ["O", 0.3198, 0.7651, 0.5079], ["O", 0.6436, 0.0947, 0.4846], ["O", 0.7059, 0.5731, 0.7106], ["O", 0.7021, 0.3685, 0.6671], ["O", 0.8932, 0.4057, 0.9736], ["Lu", 0.6025, 0.3548, 0.7301], ["Lu", 0.6215, 0.5561, 0.8232], ["O", 0.29, 0.7205, 0.8173], ["O", 0.9208, 0.0689, 0.6847], ["Lu", 0.319, 0.59, 0.8646], ["O", 0.4108, 0.4909, 0.9098], ["O", 0.3724, 0.8814, 0.9752], ["Lu", 0.3842, 0.2788, 0.5728], ["O", 0.8437, 0.1274, 0.7629], ["Lu", 0.5539, 0.9016, 0.657], ["O", 0.4401, 0.897, 0.8727], ["O", 0.6082, 0.7202, 0.7847], ["O", 0.2766, 0.3937, 0.6099], ["O", 0.2692, 0.6227, 0.5751], ["Lu", 0.4374, 0.6238, 0.54], ["Lu", 0.9803, 0.5906, 0.8369], ["O", 0.5318, 0.4777, 0.7756], ["O", 0.7998, 0.3569, 0.754], ["O", 0.8636, 0.7364, 0.7431], ["Lu", 0.4565, 0.8032, 0.8106], ["O", 0.425, 0.2892, 0.7322], ["O", 0.0268, 0.9337, 0.5111], ["O", 0.1915, 0.887, 0.571], ["O", 0.1868, 0.2434, 0.6884], ["O", 0.0347, 0.9688, 0.7751], ["O", 0.9575, 0.528, 0.6965], ["O", 0.6198, 0.0298, 0.6129], ["O", 0.0462, 0.4921, 0.6125], ["Lu", 0.1565, 0.8513, 0.8087], ["O", 0.1966, 0.2665, 0.8893], ["Lu", 0.8211, 0.4421, 0.9091], ["Lu", 0.842, 0.5333, 0.7494], ["Lu", 0.2784, 0.8593, 0.7133], ["O", 0.7294, 0.9174, 0.6882], ["O", 0.5704, 0.5582, 0.5835], ["Lu", 0.0871, 0.8582, 0.6295], ["O", 0.2531, 0.3076, 0.5236], ["O", 0.6479, 0.4534, 0.8764], ["O", 0.2631, 0.9547, 0.7682], ["Lu", 0.4156, 0.3291, 0.801], ["Lu", 0.6564, 0.4264, 0.5424], ["O", 0.7598, 0.2926, 0.514], ["O", 0.1309, 0.1228, 0.4883], ["Lu", 0.3744, 0.893, 0.556], ["O", 0.4867, 0.4801, 0.6877], ["Lu", 0.1312, 0.3648, 0.8402], ["O", 0.5683, 0.3027, 0.5796], ["O", 0.9625, 0.2979, 0.6792], ["O", 0.4243, 0.2196, 0.6404], ["O", 0.8156, 0.1369, 0.8485], ["Lu", 0.3289, 0.0616, 0.6421], ["O", 0.797, 0.1877, 0.6283], ["O", 0.7853, 0.939, 0.7922], ["O", 0.215, 0.0191, 0.9464], ["O", 0.0525, 0.7632, 0.9514], ["O", 0.9907, 0.996, 0.6017], ["Lu", 0.7788, 0.7704, 0.8077], ["Lu", 0.8116, 0.0029, 0.632], ["Lu", 0.6417, 0.9855, 0.5425], ["O", 0.7408, 0.8213, 0.8739], ["O", 0.4714, 0.9937, 0.5164], ["Lu", 0.1568, 0.7256, 0.5394], ["Lu", 0.8121, 0.2114, 0.7052], ["Lu", 0.607, 0.9048, 0.9058], ["O", 0.5771, 0.6329, 0.4866], ["O", 0.0468, 0.1464, 0.8339], ["Lu", 0.0549, 0.1513, 0.6528], ["O", 0.5548, 0.758, 0.9449], ["O", 0.1339, 0.6531, 0.4774], ["Lu", 0.1068, 0.6023, 0.9288], ["Lu", 0.0813, 0.3869, 0.7191], ["O", 0.328, 0.1662, 0.7929], ["O", 0.5095, 0.9902, 0.7946], ["O", 0.7756, 0.8348, 0.6075], ["O", 0.5009, 0.2567, 0.9467], ["O", 0.3575, 0.3573, 0.9944], ["Lu", 0.6786, 0.7099, 0.5754], ["Lu", 0.3344, 0.3386, 0.9264], ["O", 0.7347, 0.8291, 0.521], ["Lu", 0.9078, 0.8046, 0.9096], ["O", 0.286, 0.4589, 0.8094], ["O", 0.5884, 0.0816, 0.8707], ["O", 0.5179, 0.7811, 0.5619], ["Lu", 0.9008, 0.261, 0.8055], ["O", 0.5803, 0.2292, 0.7889], ["O", 0.8026, 0.5857, 0.8132], ["O", 0.9912, 0.1897, 0.9435], ["Lu", 0.5586, 0.5843, 0.9204], ["O", 0.1738, 0.9906, 0.666], ["Lu", 0.8557, 0.2234, 0.566], ["Lu", 0.0293, 0.6924, 0.7123], ["Lu", 0.6745, 0.0821, 0.809], ["Lu", 0.8828, 0.9458, 0.7322], ["Lu", 0.9164, 0.5666, 0.5661], ["Lu", 0.78, 0.7403, 0.6743], ["Lu", 0.8748, 0.4318, 0.6462], ["Lu", 0.2449, 0.5982, 0.7639], ["O", 0.7596, 0.2754, 0.9165], ["O", 0.829, 0.4039, 0.5817], ["O", 0.1923, 0.4642, 0.9543], ["O", 0.9977, 0.7359, 0.5736], ["O", 0.7685, 0.6031, 0.5305], ["O", 0.033, 0.4839, 0.5234], ["Lu", 0.8958, 0.8828, 0.5507], ["O", 0.8618, 0.858, 0.9762], ["Lu", 0.1244, 0.0579, 0.5532]]}, "definitions": "The barrier for holes is the channel's valence edge less the insulator's, and that for electrons is the insulator's conduction edge less the channel's. By our own rule, the glass's valence edge passes over one filled level for every 20 anions, which in oxides usually puts it 0.2 to 0.7 eV under the highest, and with nitrogen can put it further. Its conduction edge passes over up to as many empty levels that are spread over fewer than ten atoms.", "run_times": ["r²SCAN and HSE06 on the channel's crystal in our DFT code (8 atoms): 91 s on 16 vCPUs (AMD EPYC).", "melt, quench and vibrations of the glass with PET-MAD, 6 runs (100 atoms): 776 to 1,995 s each on 4 vCPUs (AMD EPYC, Intel Xeon).", "r²SCAN relaxation of the glass in our DFT code, 6 runs (100 atoms): 135 to 831 s each on 16 vCPUs (AMD EPYC).", "levels of the glass in our DFT code, once with HSE06 and twice with dielectric-dependent PBE0, 6 runs (100 atoms): 531 to 915 s each on 16 vCPUs (AMD EPYC, Intel Xeon).", "melt and quench of the insulator on the channel with PET-MAD, 10 runs (240 atoms): 574 to 1,626 s each on 16 vCPUs (AMD EPYC, Intel Xeon).", "r²SCAN relaxation of the stack in our DFT code, 10 runs (240 atoms): 296 to 1,118 s each on 16 vCPUs (AMD EPYC, Intel Xeon)."]}